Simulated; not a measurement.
{"formula": "IrSb3", "space_group": "Im-3", "property": "relaxed structure and ground state", "method": {"name": "SCAN", "program": "VASP 6.6.1", "in_general": "The crystal is relaxed with density functional theory in VASP, a plane-wave PAW code, using SCAN, a meta-GGA functional, with spin. DFT starts from a learned potential's guess (PET-MAD or PET-OMat) where that lies near the starting structure, and from the starting structure too where the guess goes far. A few collinear magnetic orders are tried wherever a moment survives, and the relaxation keeps the starting symmetry unless such an order lowers it. All this is at 0 K, for perfectly ordered crystals, without zero-point energy, spin–orbit coupling, a Hubbard U or long-range dispersion forces. VASP gives the energies, forces and stresses, and our own optimiser moves the atoms and the cell, with the stress corrected for the finite cutoff."}, "values": {"volume_Å3_per_atom": 24.9, "density_g_per_cm3": 9.3, "formation_energy_eV_per_atom": -0.426, "band_gap_eV": 0.17, "least_direct_gap_eV": 0.17, "magnetic_order": "none"}, "structure": {"cell": {"a": 9.27}, "sites": [["Ir", "8c", 0.25, 0.25, 0.25], ["Sb", "24g", 0, 0.1541, 0.3388]], "relaxed_in": "SCAN", "starting_structure": "a measured one from the Crystallography Open Database", "before_relaxation": {"space_group": "Im-3", "cell": {"a": 9.249}, "sites": [["Ir", "8c", 0.25, 0.25, 0.25], ["Sb", "24g", 0, 0.157, 0.343]]}}, "measured": ["Measured at an unlisted temperature: a = 9.249 Å (Kjekshus and Pedersen, Acta Crystallographica 14, 1065, 1961; COD 2310426). The relaxed volume is 0.7% larger. In the measured cell, the relaxed fractional coordinates put every atom within 0.05 Å of its measured place."], "notes_on_the_results": {"notes": ["Relaxed IrSb₃: space group Im-3, 16 atoms in the primitive cell, 24.90 Å³ per atom, 9.30 g/cm³", "Neighbours: Ir has 6 Sb at 2.62 Å [octahedron, angles 85 to 95°]. Sb has 2 Ir at 2.62 Å and 2 Sb at 2.86 and 2.99 Å.", "Formation energy: −0.426 eV per atom, from fcc Ir (space group Fm-3m) and rhombohedral Sb (space group R-3m).", "Magnetism: no moments survive from a start with parallel spins.", "Band gap (SCAN): 0.17 eV, direct, at Γ."]}, "run_times": {"this_calculation": ["VASP, SCAN single point, 2 runs (16 atoms): 18 min (4×4×4 k-mesh) and 20 min (3×3×3 k-mesh, spin-polarised, light settings) on 4 vCPUs (Intel Xeon).", "The learned potential PET-OMat, finite-difference Hessian to precondition DFT's relaxation (16 atoms): 10 s on 4 vCPUs (AMD EPYC).", "VASP, SCAN relaxation (16 atoms, 4×4×4 k-mesh, 3 steps): 8.0 min on 16 vCPUs (AMD EPYC).", "VASP, SCAN single point with band energies (16 atoms, 4×4×4 k-mesh, bands at 29 k-points): 8.9 min on 16 vCPUs (Intel Xeon).", "Together these used 7.0 vCPU-hours."]}}